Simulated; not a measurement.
{"formula": "RbLiNd2S4", "space_group": "Cmcm", "property": "relaxed structure and formation energy", "method": {"name": "r²SCAN+rVV10", "program": "our DFT code"}, "notes": ["A learned potential took the relaxation's first steps, and DFT finished it. No distortion of lower symmetry was looked for, except any that an order of spins or orbitals brings, so the crystal may be unstable against one.", "The hull is built from a list of measured and predicted phases of these elements, in the same method. Most of those were relaxed by a learned potential and then loosely by DFT, which in a few left the potential's cell as it was.", "A label such as S1 counts that element's sites, in the structure's order.", "Our list of phases has no other structure of this formula, so none was compared.", "Nd is calculated as trivalent, with its 4f electrons held in the core, so their moment and levels are left out. Its PAW file is pslibrary's, regenerated with an added f projector that was set by agreement with VASP.", "Holding 4f in the core leaves false steps in formation energy from one lanthanide to the next. The energy above the hull mostly cancels these steps. A frozen 4f shell overstates the lanthanides' contraction. In our r²SCAN tests against measured cells, insulators' volumes were typically 2% too large with Pr or Nd and 1 to 2% too small with Dy to Tm, against 0.5% too large with Y, La or Lu.", "The gap in r²SCAN+rVV10 is usually too narrow, but the 4f levels that are left out, above all Pr's and Tb's, can really lie inside a wide gap, and make the real one narrower still."], "structure": {"cell": {"a": 4.153, "b": 13.885, "c": 14.255}, "sites": [["Rb", "4c", 0, 0.1063, 0.25], ["Li", "4c", 0, 0.8323, 0.25], ["Nd", "8f", 0, 0.366, 0.0602], ["S", "4a", 0, 0, 0], ["S", "4c", 0, 0.4206, 0.25], ["S", "8f", 0, 0.2611, 0.6095]], "relaxed_in": "r²SCAN+rVV10", "before_relaxation": {"source": "a calculated one from the Alexandria database", "space_group": "Cmcm", "cell": {"a": 4.184, "b": 14.043, "c": 14.355}, "sites": [["Rb", "4c", 0, 0.1054, 0.25], ["Li", "4c", 0, 0.8322, 0.25], ["Nd", "8f", 0, 0.3661, 0.06], ["S", "4a", 0, 0, 0], ["S", "4c", 0, 0.419, 0.25], ["S", "8f", 0, 0.2594, 0.6079]]}}, "values": {"formation_energy_eV_per_atom": -2.109, "energy_above_hull_meV_per_atom": 0, "band_gap_eV": 2.06, "gap_is_direct": false, "least_direct_gap_eV": 2.11, "density_g_per_cm3": 4.11, "volume_Å3_per_atom": 25.69, "magnetic_order_without_4f_moments": "none", "dimensions_of_bonding": 3, "is_polar": false, "nearest_neighbours_Å": {"Li–S": 2.39, "Nd–S": 2.81, "Rb–S": 3.31}, "neighbours": {"Rb": "8 S (2 at 3.31, 4 at 3.42 and 2 at 3.86 Å) and 3 Li (2 at 3.76 and 1 at 3.80 Å) [1 more S at 4.36 Å]", "Li": "4 S (2 at 2.39 and 2 at 2.41 Å) [LiS₄ tetrahedron, angles 106 to 119°]", "Nd": "6 S (3 at 2.81, 1 at 2.82 and 2 at 2.92 Å) [NdS₆ octahedron, angles 84 to 96°]", "S1": "4 Nd at 2.92 Å and 2 Rb at 3.86 Å", "S2": "2 Li at 2.41 Å (119° apart), 2 Nd at 2.81 Å and 2 Rb at 3.31 Å", "S3": "1 Li at 2.39 Å, 3 Nd (2 at 2.81 and 1 at 2.82 Å) and 2 Rb at 3.42 Å"}, "shortest_distances_of_other_pairs_Å": {"Li–Nd": 3.44}, "lowest_mixture_of_other_formulas": [{"formula": "LiNdS2", "space_group": "Pnma", "share_of_atoms": 0.5, "formation_energy_eV_per_atom": -2.082, "structure_is_from": "our own calculations"}, {"formula": "RbNdS2", "space_group": "R-3m", "share_of_atoms": 0.5, "formation_energy_eV_per_atom": -2.133, "structure_is_from": "the Materials Project"}], "energy_above_that_mixture_meV_per_atom": -1}, "notes_on_the_results": {"notes": ["Through its 4 S, Li shares edges with 4 Nd, and corners with 2 Li (Li–S–Li 119°) and 2 Nd. Through its 6 S, Nd shares edges with 2 Li and 5 Nd, and corners with 1 Li and 3 Nd (Nd–S–Nd 149 to 180°). That count leaves out Rb.", "The formation energy is relative to bcc Rb, bcc Li, double hcp Nd and orthorhombic S₈.", "The relaxed crystal is itself among the listed phases, one from Alexandria.", "No moments survive from a start with parallel spins.", "The band gap is indirect, from a point near k = (0, 1, 0.39) to the zone-boundary point k = (0, 1, 0). At their nearest, the two edges' k-points lie 0.17 Å⁻¹ apart. The least direct gap lies at a point near k = (0, 1, 0.33). Here k is in the reciprocal axes of the conventional cell."], "on_the_method": {"known_error": "On compounds with a large volume per atom in our tests, it missed measured formation enthalpies by 0.06 eV per atom and volumes by 1.7% on average. Its competing phases and elements may have used any of our builds. Put on one zero, their energies agreed within 0.13 meV per atom in nine of ten, but about one magnetic run in fifty ended in another state."}}, "run_times": {"relaxation_and_ground_state": ["The learned potential PET-OMat, first guess at the structure, which DFT may not use (16 atoms): 6 s on 4 vCPUs (AMD EPYC).", "Our DFT code, r²SCAN+rVV10 single point (16 atoms, 24 k-points, spin-polarised): 35 s on 4 vCPUs (Intel Xeon).", "Our DFT code, r²SCAN+rVV10 single point (16 atoms, 96 k-points): 11 s on 16 vCPUs (Intel Xeon).", "Our DFT code, r²SCAN+rVV10 relaxation (16 atoms, 24 k-points, 5 steps): 14 s on 16 vCPUs (Intel Xeon).", "Our DFT code, r²SCAN+rVV10 single point with band energies, 2 runs (16 atoms, 24 k-points): 11 s (bands at 26 k-points) and 14 s (bands at 60 k-points) on 16 vCPUs (Intel Xeon).", "Our DFT code, r²SCAN+rVV10 single point with band energies (16 atoms, 24 k-points, bands at 9 k-points): 20 s on 4 vCPUs (Intel Xeon).", "Together these used 17 vCPU-minutes."]}}